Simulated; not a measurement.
{"formula": "Zr6NiGa2", "space_group": "P-62m", "property": "electric field gradients and quadrupole couplings", "method": {"name": "r²SCAN", "program": "our DFT code", "known_error": "In our tests on 74 crystals, none a known magnet or with a U, 83 quadrupole couplings lay typically 10% from the measured ones, but small ones can be far off, and in four salts with nearly degenerate d orbitals Fe's Mössbauer splittings were mostly 1.6 to 3 times too large."}, "notes": ["The gradients are for atoms at rest. Vzz is the tensor's principal value of largest size. A coupling is the size of eQVzz/h, for the isotope's tabulated quadrupole moment Q (Stone, IAEA, INDC(NDS)-0833, 2021). A site's number counts its element's sites in the structure's order.", "The gradient at Ni is less sure than the known error says. In our repeats of gradients over 0.3 × 10²¹ V/m² that passed our other checks, our DFT code's and VASP's sizes differed by over a quarter at 17 of 48 sites of Ni and 12 of 44 of Ir, against 4% of all others.", "The gradients are those of the magnetic state, whose order, uneven filling of the orbitals or slight distortion can give a site a gradient or an asymmetry that the structure's symmetry forbids. Where it makes a site's atoms differ, the largest is given. An NQR line leaves out the hyperfine field of that order, which would split it."], "caution": "Some of these results are doubtful; see the notes after them.", "structure": {"cell": {"a": 7.804, "c": 3.401}, "sites": [["Zr", "3f", 0.4053, 0, 0], ["Zr", "3g", 0.7474, 0, 0.5], ["Ni", "1a", 0, 0, 0], ["Ga", "2d", "1/3", "2/3", 0.5]], "relaxed_in": "r²SCAN", "starting_structure": "a calculated one from the Materials Project"}, "values": {"sites": {"Zr1": {"Vzz_1e21_V_per_m2": -7.3, "asymmetry": 0.08, "isotope": "91Zr", "quadrupole_coupling_size_MHz": 31.1, "highest_NQR_line_MHz": 9.31}, "Zr2": {"Vzz_1e21_V_per_m2": -0.78, "asymmetry": 0.83, "isotope": "91Zr", "quadrupole_coupling_size_MHz": 3.32, "highest_NQR_line_MHz": 0.903}, "Ni": {"Vzz_1e21_V_per_m2": 9.3, "asymmetry": 0.0, "isotope": "61Ni", "quadrupole_coupling_size_MHz": 36.4, "highest_NQR_line_MHz": 18.2}, "Ga": {"Vzz_1e21_V_per_m2": 9.36, "asymmetry": 0.0, "Vzz_axis": "along c", "isotope": "69Ga", "quadrupole_coupling_size_MHz": 38.7, "highest_NQR_line_MHz": 19.4}}}, "ground_state": {"method": "r²SCAN", "program": "our DFT code", "energy_above_hull_meV_per_atom": 11, "magnetic_order": "ferromagnetic", "kind_of_order_is_decided_in_this_method": false}, "notes_on_the_results": {"notes": ["By Löwdin's projections, Ga's p orbital along the axis of Vzz holds 0.73 electrons, and the two across it 0.96 each on average. These counts move charge from anions to cations, so they compare only between sites with like neighbours, and to about 0.03 electron. They can explain a change of tens of percent in a gradient, but no smaller one.", "At Zr1, Zr2 and Ni, a coarser mesh of k-points may change the gradient by up to a quarter, or by 0.04 × 10²¹ V/m² where it is small.", "Where the asymmetry is near 1, Vzz's sign and axis say little.", "The remaining notes are on the crystal's structure and ground state.", "The magnetic order is undecided, since the lowest states are too close to rank with confidence. DFT often gives a metal weak moments that the real one lacks, so this one's may not be real."]}, "run_times": {"this_property": ["Our DFT code, r²SCAN single point with electric field gradients, 2 runs (9 atoms, spin-polarised): 80 s (1,216 k-points) and 89 s (2,904 k-points) on 16 vCPUs (AMD EPYC).", "Our DFT code, r²SCAN single point (9 atoms, 735 k-points, spin-polarised): 34 s on 16 vCPUs (AMD EPYC).", "Together these used 54 vCPU-minutes."]}}